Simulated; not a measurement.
{"formula": "BaCr5Se8", "space_group": "C2/m", "property": "magnetic ground state among collinear orders", "method": {"name": "r²SCAN", "program": "dft", "known_error": "On metals of V to Ni other than oxides and halides in our tests, it told rightly whether a magnet has a net moment or is an antiferromagnet in 82 of 96, made strong magnets' net moments 14% too large on average, and gave moments to 13 of 22 that have no magnetic order. Its competing phases and elements may have used any of our builds. Put on one zero, their energies agreed within 0.13 meV per atom in nine of ten, but about one magnetic run in fifty ended in another state."}, "notes": ["The moments are spins alone, and a site's is that within a sphere whose radius is about 0.4 of its atom's shortest bond.", "A label such as Cr1 counts that element's sites, in the structure's order.", "The polarisation is averaged over about 0.1 eV.", "Without a U, r²SCAN can turn an insulating sulfide or selenide with moments into a metal, as r²SCAN did GaV₄S₈ in our tests, though most such metals had no gap in HSE06 either.", "r²SCAN can give a metal moments that are too large, or that the real one lacks, and can choose the wrong order.", "r²SCAN's large moments on Cr made several metals' volumes over 5% too large in our tests."], "caution": "Some of these results are doubtful; see the notes after them.", "structure": {"cell": {"a": 18.691, "b": 3.765, "c": 8.935, "beta": 105.02}, "sites": [["Ba", "2a", 0, 0, 0], ["Cr", "2d", 0, 0.5, 0.5], ["Cr", "4i", 0.157, 0, 0.4717], ["Cr", "4i", 0.2035, 0, 0.8334], ["Se", "4i", 0.0729, 0, 0.6572], ["Se", "4i", 0.2645, 0, 0.3461], ["Se", "4i", 0.3334, 0, 0.0105], ["Se", "4i", 0.4175, 0, 0.6864]], "relaxed_in": "r²SCAN", "starting_structure": "a calculated one from the Alexandria database"}, "values": {"magnetic_order": "ferromagnetic", "kind_of_order_is_decided_in_this_method": true, "net_moment_μB_per_formula_unit": 16.0, "magnetisation_T": 0.61, "site_moments_μB": {"Cr1": 3.03, "Cr2": 3.14, "Cr3": 3.09, "Se1": -0.11, "Se2": -0.13, "Se3": -0.13, "Se4": -0.1}, "spin_polarisation_at_fermi_level_percent": 100, "whole_band_gap_of_the_insulating_spin_eV": 1.14, "list_of_orders": [{"order": "parallel spins", "energy_meV_per_magnetic_atom": 0}, {"order": "spins opposed in none of the Cr2–Cr3 pairs at 3.12 Å, none of the Cr1–Cr2 pairs at 3.55 Å, all of the Cr3–Cr3 pairs at 3.57 Å, none of the Cr2–Cr2 pairs at 3.87 Å and none of the Cr2–Cr3 pairs at 4.89 Å", "energy_meV_per_magnetic_atom": 7.8}, {"order": "spins opposed in none of the Cr2–Cr3 pairs at 3.12 Å, all of the Cr1–Cr2 pairs at 3.55 Å, none of the Cr3–Cr3 pairs at 3.57 Å, none of the Cr2–Cr2 pairs at 3.87 Å and none of the Cr2–Cr3 pairs at 4.89 Å", "energy_meV_per_magnetic_atom": 18.3}, {"order": "spins opposed in all of the Cr2–Cr3 pairs at 3.12 Å, all of the Cr1–Cr2 pairs at 3.55 Å, none of the Cr3–Cr3 pairs at 3.57 Å, all of the Cr2–Cr2 pairs at 3.87 Å and all of the Cr2–Cr3 pairs at 4.89 Å", "energy_meV_per_magnetic_atom": 39}]}, "ground_state": {"method": "r²SCAN", "program": "dft", "energy_above_hull_meV_per_atom": 25}, "notes_on_the_results": {"notes": ["By their coarse meshes of k-points, the list's energies can be several meV off.", "This is the lowest state found from 27 collinear starts. The list's distances and energies, per Cr, are from rougher runs with fewer k-points, on the structure relaxed from parallel spins. With the two compared states relaxed and with the full k-points, the best other state lies 4.6 meV per Cr higher. The list leaves out further states, from +22 up.", "It is a half-metal, with its gap in the minority spin."]}}